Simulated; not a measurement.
{"formula": "Cs2Te2", "space_group": "P-62m", "property": "electric field gradients and quadrupole couplings", "method": {"name": "r²SCAN+rVV10", "program": "dft", "known_error": "In our tests on 74 crystals, 83 quadrupole couplings of various elements lay typically 10% from the measured ones, and within 25% four times in five, though small ones can be far off."}, "notes": ["The gradients are for atoms at rest. Vzz is the tensor's principal value of largest size. A coupling is the size of eQVzz/h, for the isotope's tabulated quadrupole moment Q (Stone, IAEA, INDC(NDS)-0833, 2021). A site's number counts its element's sites in the structure's order.", "Spin–orbit coupling is left out, which can move the gradients at and beside Te. In our tests it moved some heavy elements' by next to nothing, and Bi's in Bi₂Se₃ by over half.", "The remaining notes are on the crystal's structure and ground state.", "Without spin–orbit coupling, a narrow gap in r²SCAN+rVV10 of a compound of Sb, Te, Hg or Tl can be too wide as well as too narrow.", "With spin–orbit coupling a gap in r²SCAN+rVV10 is usually too narrow, so it needn't be nearer the real one than the gap without."], "caution": "The crystal's structure or ground state is in some doubt; see the notes after the results.", "structure": {"cell": {"a": 10.465, "c": 6.624}, "sites": [["Cs", "3f", 0.3206, 0, 0], ["Cs", "3g", 0.6545, 0, 0.5], ["Te", "2e", 0, 0, 0.2895], ["Te", "4h", "1/3", "2/3", 0.2115]], "relaxed_in": "r²SCAN+rVV10", "starting_structure": "a calculated one from the Alexandria database"}, "values": {"sites": {"Cs1": {"Vzz_1e21_V_per_m2": 2.04, "asymmetry": 0.2, "Vzz_axis": "along c", "isotope": "133Cs", "quadrupole_coupling_size_MHz": 0.169, "highest_NQR_line_MHz": 0.036}, "Cs2": {"Vzz_1e21_V_per_m2": 1.41, "asymmetry": 0.29, "Vzz_axis": "along c", "isotope": "133Cs", "quadrupole_coupling_size_MHz": 0.117, "highest_NQR_line_MHz": 0.025}, "Te1": {"Vzz_1e21_V_per_m2": 85.4, "asymmetry": 0.0}, "Te2": {"Vzz_1e21_V_per_m2": 86.0, "asymmetry": 0.0}}}, "ground_state": {"method": "r²SCAN+rVV10", "program": "dft", "energy_above_hull_meV_per_atom": 47, "magnetic_order": "none"}, "notes_on_the_results": {"notes": ["The remaining notes are on the crystal's structure and ground state.", "The crystal lies 47 meV per atom above another structure of this formula, one from the Materials Project in space group Pbam."]}, "run_times": {"this_property": ["r²SCAN+rVV10 single point with electric field gradients (12 atoms, 96 k-points): 73 s on 4 vCPUs (Intel Xeon)."]}}